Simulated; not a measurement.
{"series": "Ions by the loss of NEtMe from M(NEtMe)2, in the gas", "what_changes": "the central atom, M", "about": "These values are gathered from the members' own records, and the series may have further members that aren't given here. A pair of members is compared in the methods that have both. The methods disagree on it if two put it in opposite orders, each by more than any stated margin, and it's otherwise too close to tell if one is within that margin. Signs are counted likewise. A percentage is null where the mean size is within the margin. Agreement between methods doesn't show that they're right.", "quantities": [{"quantity": "the threshold at 0 K of dissociative attachment, with the electron on what is lost, in eV", "methods_and_checks": ["A threshold is the least energy that an electron has to bring for the parts at rest, with no barrier or resonance calculated, and a negative one means that the step gives out energy. Single points in PySCF, in a triple-zeta basis with diffuse functions (quadruple zeta for CCSD(T)), on ωB97X-D3(BJ) structures, with a shared spin–orbit shift and, unless the value is vertical, zero-point energy. A member may never have been made. Each ion has the lowest form that any start reached. Other isomers weren't searched for, and may lie lower. Thresholds of attachment aren't checked against measurements."], "members": [{"member": "e⁻ + Mg(NEtMe)2 → Mg(NEtMe) + NEtMe⁻", "ωB97M-V": 2.48, "PBE0-D3(BJ)": 2.29, "r²SCAN-D4": 2.21, "B2GP-PLYP-D3(BJ)": 2.4}, {"member": "e⁻ + Ti(NEtMe)2 → Ti(NEtMe) + NEtMe⁻", "note": "The doublet of Ti(NEtMe) lies too close to its quartet to be sure of its spin.", "ωB97M-V": 2.92, "PBE0-D3(BJ)": 2.96, "r²SCAN-D4": 2.99, "B2GP-PLYP-D3(BJ)": 3.08}, {"member": "e⁻ + Zr(NEtMe)2 → Zr(NEtMe) + NEtMe⁻", "note": "The methods disagree on the spin of Zr(NEtMe)2: the triplet is lower in r²SCAN-D4, by up to 0.03 eV. The relaxed Zr(NEtMe)2 is taken as the singlet in every method. The methods disagree on the spin of Zr(NEtMe): the quartet is lower in PBE0-D3(BJ) and r²SCAN-D4, by up to 0.09 eV. The relaxed Zr(NEtMe) is taken as the doublet in every method. Its own record has more doubts.", "ωB97M-V": 3.21, "PBE0-D3(BJ)": 3.39, "r²SCAN-D4": 3.34, "B2GP-PLYP-D3(BJ)": 3.32}, {"member": "e⁻ + Hf(NEtMe)2 → Hf(NEtMe) + NEtMe⁻", "ωB97M-V": 3.21, "PBE0-D3(BJ)": 3.19, "r²SCAN-D4": 3.03, "B2GP-PLYP-D3(BJ)": 3.38}, {"member": "e⁻ + V(NEtMe)2 → V(NEtMe) + NEtMe⁻", "note": "V(NEtMe)2 has 2 further V–C contacts at a bonding distance (2.55 Å).", "ωB97M-V": 2.72, "PBE0-D3(BJ)": 2.58, "r²SCAN-D4": 2.51, "B2GP-PLYP-D3(BJ)": 2.76}, {"member": "e⁻ + Ta(NEtMe)2 → Ta(NEtMe) + NEtMe⁻", "note": "In the reference determinant of B2GP-PLYP-D3(BJ), Ta(NEtMe) is a mixture of spins (⟨S²⟩ is 2.19, against 2.00 for a pure triplet), which makes B2GP-PLYP-D3(BJ) less sure.", "ωB97M-V": 3.35, "PBE0-D3(BJ)": 3.4, "r²SCAN-D4": 3.35, "B2GP-PLYP-D3(BJ)": 3.55}, {"member": "e⁻ + Zn(NEtMe)2 → Zn(NEtMe) + NEtMe⁻", "ωB97M-V": 2.49, "PBE0-D3(BJ)": 2.41, "r²SCAN-D4": 2.33, "B2GP-PLYP-D3(BJ)": 2.5}, {"member": "e⁻ + Al(NEtMe)2 → Al(NEtMe) + NEtMe⁻", "ωB97M-V": 1.22, "PBE0-D3(BJ)": 1.46, "r²SCAN-D4": 1.53, "B2GP-PLYP-D3(BJ)": 1.44, "CCSD(T)": 1.4}, {"member": "e⁻ + Ga(NEtMe)2 → Ga(NEtMe) + NEtMe⁻", "ωB97M-V": 0.37, "PBE0-D3(BJ)": 0.48, "r²SCAN-D4": 0.51, "B2GP-PLYP-D3(BJ)": 0.49}, {"member": "e⁻ + In(NEtMe)2 → In(NEtMe) + NEtMe⁻", "ωB97M-V": 0.06, "PBE0-D3(BJ)": 0.11, "r²SCAN-D4": 0.17, "B2GP-PLYP-D3(BJ)": 0.04}, {"member": "e⁻ + Sn(NEtMe)2 → Sn(NEtMe) + NEtMe⁻", "ωB97M-V": 1.97, "PBE0-D3(BJ)": 1.92, "r²SCAN-D4": 1.85, "B2GP-PLYP-D3(BJ)": 2.03}, {"member": "e⁻ + S(NEtMe)2 → S(NEtMe) + NEtMe⁻", "ωB97M-V": 1.46, "PBE0-D3(BJ)": 1.42, "r²SCAN-D4": 1.23, "B2GP-PLYP-D3(BJ)": 1.38, "CCSD(T)": 1.45}, {"member": "e⁻ + Se(NEtMe)2 → Se(NEtMe) + NEtMe⁻", "ωB97M-V": 1.18, "PBE0-D3(BJ)": 1.17, "r²SCAN-D4": 0.99, "B2GP-PLYP-D3(BJ)": 1.17, "CCSD(T)": 1.24}, {"member": "e⁻ + Te(NEtMe)2 → Te(NEtMe) + NEtMe⁻", "ωB97M-V": 1.14, "PBE0-D3(BJ)": 1.13, "r²SCAN-D4": 0.94, "B2GP-PLYP-D3(BJ)": 1.15, "CCSD(T)": 1.2}], "agreement": {"margin": 0.05, "all methods": {"on_each_member's_sign": {"agree": 13, "disagree": 0, "too_close_to_tell": 1}, "on_each_pair's_order": {"agree": 84, "disagree": 2, "too_close_to_tell": 5}}, "PBE0-D3(BJ) against ωB97M-V": {"on_each_member's_sign": {"agree": 14, "disagree": 0}, "on_each_pair's_order": {"agree": 85, "disagree": 0, "too_close_to_tell": 6}, "mean_difference": 0.00929, "mean_absolute_difference_as_percent_of_the_mean_size": 4.4, "mean_absolute_difference_in_changes_between_members_as_percent_of_their_mean_size": 10.5}, "r²SCAN-D4 against ωB97M-V": {"on_each_member's_sign": {"agree": 14, "disagree": 0}, "on_each_pair's_order": {"agree": 84, "disagree": 1, "too_close_to_tell": 6}, "mean_difference": -0.0571, "mean_absolute_difference_as_percent_of_the_mean_size": 8.4, "mean_absolute_difference_in_changes_between_members_as_percent_of_their_mean_size": 16.1}, "B2GP-PLYP-D3(BJ) against ωB97M-V": {"on_each_member's_sign": {"agree": 13, "disagree": 0, "too_close_to_tell": 1}, "on_each_pair's_order": {"agree": 86, "disagree": 1, "too_close_to_tell": 4}, "mean_difference": 0.065, "mean_absolute_difference_as_percent_of_the_mean_size": 4.6, "mean_absolute_difference_in_changes_between_members_as_percent_of_their_mean_size": 9.3}, "CCSD(T) against ωB97M-V": {"on_each_member's_sign": {"agree": 4, "disagree": 0}, "on_each_pair's_order": {"agree": 3, "disagree": 0, "too_close_to_tell": 3}, "mean_difference": 0.0725, "mean_absolute_difference_as_percent_of_the_mean_size": 6.2, "mean_absolute_difference_in_changes_between_members_as_percent_of_their_mean_size": 57.0}}}, {"quantity": "the threshold at 0 K of dissociative ionisation, in eV", "methods_and_checks": ["A threshold is the least energy that an electron has to bring for the parts at rest, with no barrier or resonance calculated, and a negative one means that the step gives out energy. Single points in PySCF, in a triple-zeta basis with diffuse functions (quadruple zeta for CCSD(T)), on ωB97X-D3(BJ) structures, with a shared spin–orbit shift and, unless the value is vertical, zero-point energy. A member may never have been made. Each ion has the lowest form that any start reached. Other isomers weren't searched for, and may lie lower. The check that follows covers only the members that are marked as within it. On 16 measured thresholds of dissociative ionisation (of halomethanes, three hydrides and three carbonyls), ωB97M-V is off by a mean of 0.25 eV (2.1%), which passes the limit of 3% that was set beforehand, as do its trends."], "members": [{"member": "e⁻ + Mg(NEtMe)2 → Mg(NEtMe)⁺ (rearranged) + NEtMe + 2 e⁻", "note": "Mg(NEtMe)⁺ has 1 new Mg–C contact at a bonding distance (2.33 Å). So this value isn't comparable with an intact ion's.", "ωB97M-V": 9.57, "PBE0-D3(BJ)": 9.48, "r²SCAN-D4": 9.39, "B2GP-PLYP-D3(BJ)": 9.61}, {"member": "e⁻ + Ti(NEtMe)2 → Ti(NEtMe)⁺ (rearranged) + NEtMe + 2 e⁻", "note": "Ti(NEtMe)⁺ has 1 new Ti–C contact at a bonding distance (2.37 Å). So this value isn't comparable with an intact ion's.", "ωB97M-V": 9.04, "PBE0-D3(BJ)": 9.09, "r²SCAN-D4": 9.17, "B2GP-PLYP-D3(BJ)": 9.24}, {"member": "e⁻ + Zr(NEtMe)2 → Zr(NEtMe)⁺ (rearranged) + NEtMe + 2 e⁻", "note": "Zr(NEtMe)⁺ has 1 new Zr–C contact at a bonding distance (2.57 Å) and 1 new Zr–H contact at a bonding distance (2.24 Å). So this value isn't comparable with an intact ion's. The methods disagree on the spin of Zr(NEtMe)2: the triplet is lower in r²SCAN-D4, by up to 0.03 eV. The relaxed Zr(NEtMe)2 is taken as the singlet in every method. In ωB97M-V, Zr(NEtMe)2 is a mixture of spins (⟨S²⟩ is 0.55, against 0.00 for a pure singlet), and no energy is corrected for that.", "ωB97M-V": 9.43, "PBE0-D3(BJ)": 9.27, "r²SCAN-D4": 9.23, "B2GP-PLYP-D3(BJ)": 9.44}, {"member": "e⁻ + Hf(NEtMe)2 → Hf(NEtMe)⁺ + NEtMe + 2 e⁻", "ωB97M-V": 9.59, "PBE0-D3(BJ)": 9.49, "r²SCAN-D4": 9.32, "B2GP-PLYP-D3(BJ)": 9.69}, {"member": "e⁻ + V(NEtMe)2 → V(NEtMe)⁺ (rearranged) + NEtMe + 2 e⁻", "note": "V(NEtMe)2 has 2 further V–C contacts at a bonding distance (2.55 Å). V(NEtMe)⁺ has 1 new V–C contact at a bonding distance (2.46 Å). So this value isn't comparable with an intact ion's.", "ωB97M-V": 9.05, "PBE0-D3(BJ)": 8.94, "r²SCAN-D4": 8.9, "B2GP-PLYP-D3(BJ)": 9.07}, {"member": "e⁻ + Ta(NEtMe)2 → Ta(NEtMe)⁺ (rearranged) + NEtMe + 2 e⁻", "note": "Ta(NEtMe)⁺ has 1 new Ta–C contact at a bonding distance (2.58 Å) and 1 new Ta–H contact at a bonding distance (2.28 Å). So this value isn't comparable with an intact ion's. The doublet of Ta(NEtMe)⁺ lies too close to its quartet to be sure of its spin.", "ωB97M-V": 10.47, "PBE0-D3(BJ)": 10.12, "r²SCAN-D4": 10.1, "B2GP-PLYP-D3(BJ)": 10.52}, {"member": "e⁻ + Zn(NEtMe)2 → Zn(NEtMe)⁺ + NEtMe + 2 e⁻", "note": "In ωB97M-V the form found of Zn(NEtMe)⁺ lies 1.65 eV above Zn and NEtMe⁺ (rearranged), so it's at best metastable, and a loose complex of those would be lower.", "ωB97M-V": 10.23, "PBE0-D3(BJ)": 9.94, "r²SCAN-D4": 9.89, "B2GP-PLYP-D3(BJ)": 10.24}, {"member": "e⁻ + Al(NEtMe)2 → Al(NEtMe)⁺ + NEtMe + 2 e⁻", "note": "ωB97M-V is 0.45 eV from CCSD(T) for this value, so the main value is unsure.", "ωB97M-V": 9.4, "PBE0-D3(BJ)": 9.55, "r²SCAN-D4": 9.65, "B2GP-PLYP-D3(BJ)": 9.72, "CCSD(T)": 9.85}, {"member": "e⁻ + Ga(NEtMe)2 → Ga(NEtMe)⁺ + NEtMe + 2 e⁻", "ωB97M-V": 8.22, "PBE0-D3(BJ)": 8.18, "r²SCAN-D4": 8.25, "B2GP-PLYP-D3(BJ)": 8.41}, {"member": "e⁻ + In(NEtMe)2 → In(NEtMe)⁺ + NEtMe + 2 e⁻", "ωB97M-V": 7.43, "PBE0-D3(BJ)": 7.3, "r²SCAN-D4": 7.4, "B2GP-PLYP-D3(BJ)": 7.43}, {"member": "e⁻ + Sn(NEtMe)2 → Sn(NEtMe)⁺ + NEtMe + 2 e⁻", "ωB97M-V": 8.63, "PBE0-D3(BJ)": 8.53, "r²SCAN-D4": 8.51, "B2GP-PLYP-D3(BJ)": 8.65}, {"member": "e⁻ + S(NEtMe)2 → S(NEtMe)⁺ + NEtMe + 2 e⁻", "ωB97M-V": 9.58, "PBE0-D3(BJ)": 9.58, "r²SCAN-D4": 9.36, "B2GP-PLYP-D3(BJ)": 9.5, "CCSD(T)": 9.56}, {"member": "e⁻ + Se(NEtMe)2 → Se(NEtMe)⁺ + NEtMe + 2 e⁻", "ωB97M-V": 9.36, "PBE0-D3(BJ)": 9.3, "r²SCAN-D4": 9.1, "B2GP-PLYP-D3(BJ)": 9.26, "CCSD(T)": 9.34}, {"member": "e⁻ + Te(NEtMe)2 → Te(NEtMe)⁺ + NEtMe + 2 e⁻", "note": "The triplet of Te(NEtMe)⁺ lies too close to its singlet to be sure of its spin. In ωB97M-V, Te(NEtMe)⁺ is a mixture of spins (⟨S²⟩ is 0.25, against 0.00 for a pure singlet), and no energy is corrected for that.", "ωB97M-V": 9.11, "PBE0-D3(BJ)": 8.99, "r²SCAN-D4": 8.76, "B2GP-PLYP-D3(BJ)": 9.03, "CCSD(T)": 9.09}], "agreement": {"margin": 0.05, "all methods": {"on_each_member's_sign": {"agree": 14, "disagree": 0}, "on_each_pair's_order": {"agree": 78, "disagree": 9, "too_close_to_tell": 4}}, "PBE0-D3(BJ) against ωB97M-V": {"on_each_member's_sign": {"agree": 14, "disagree": 0}, "on_each_pair's_order": {"agree": 79, "disagree": 3, "too_close_to_tell": 9}, "mean_difference": -0.0964, "mean_absolute_difference_as_percent_of_the_mean_size": 1.4, "mean_absolute_difference_in_changes_between_members_as_percent_of_their_mean_size": 16.3}, "r²SCAN-D4 against ωB97M-V": {"on_each_member's_sign": {"agree": 14, "disagree": 0}, "on_each_pair's_order": {"agree": 79, "disagree": 6, "too_close_to_tell": 6}, "mean_difference": -0.149, "mean_absolute_difference_as_percent_of_the_mean_size": 2.2, "mean_absolute_difference_in_changes_between_members_as_percent_of_their_mean_size": 24.8}, "B2GP-PLYP-D3(BJ) against ωB97M-V": {"on_each_member's_sign": {"agree": 14, "disagree": 0}, "on_each_pair's_order": {"agree": 79, "disagree": 3, "too_close_to_tell": 9}, "mean_difference": 0.05, "mean_absolute_difference_as_percent_of_the_mean_size": 0.9, "mean_absolute_difference_in_changes_between_members_as_percent_of_their_mean_size": 15.4}, "CCSD(T) against ωB97M-V": {"on_each_member's_sign": {"agree": 4, "disagree": 0}, "on_each_pair's_order": {"agree": 4, "disagree": 1, "too_close_to_tell": 1}, "mean_difference": 0.0975, "mean_absolute_difference_as_percent_of_the_mean_size": 1.4, "mean_absolute_difference_in_changes_between_members_as_percent_of_their_mean_size": 97.2}}}, {"quantity": "the threshold at 0 K of dissociative attachment, with the electron on what remains, in eV", "methods_and_checks": ["A threshold is the least energy that an electron has to bring for the parts at rest, with no barrier or resonance calculated, and a negative one means that the step gives out energy. Single points in PySCF, in a triple-zeta basis with diffuse functions (quadruple zeta for CCSD(T)), on ωB97X-D3(BJ) structures, with a shared spin–orbit shift and, unless the value is vertical, zero-point energy. A member may never have been made. Each ion has the lowest form that any start reached. Other isomers weren't searched for, and may lie lower. Thresholds of attachment aren't checked against measurements."], "members": [{"member": "e⁻ + Mg(NEtMe)2 → Mg(NEtMe)⁻ + NEtMe", "ωB97M-V": 1.87, "PBE0-D3(BJ)": 1.71, "r²SCAN-D4": 1.72, "B2GP-PLYP-D3(BJ)": 1.94}, {"member": "e⁻ + Ti(NEtMe)2 → Ti(NEtMe)⁻ + NEtMe", "ωB97M-V": 2.73, "PBE0-D3(BJ)": 2.9, "r²SCAN-D4": 3.03, "B2GP-PLYP-D3(BJ)": 2.98}, {"member": "e⁻ + Zr(NEtMe)2 → Zr(NEtMe)⁻ + NEtMe", "note": "The methods disagree on the spin of Zr(NEtMe)2: the triplet is lower in r²SCAN-D4, by up to 0.03 eV. The relaxed Zr(NEtMe)2 is taken as the singlet in every method. In ωB97M-V, Zr(NEtMe)2 is a mixture of spins (⟨S²⟩ is 0.55, against 0.00 for a pure singlet), and no energy is corrected for that. Its own record has more doubts.", "ωB97M-V": 3.34, "PBE0-D3(BJ)": 3.32, "r²SCAN-D4": 3.23, "B2GP-PLYP-D3(BJ)": 3.56}, {"member": "e⁻ + V(NEtMe)2 → V(NEtMe)⁻ + NEtMe", "note": "V(NEtMe)2 has 2 further V–C contacts at a bonding distance (2.55 Å).", "ωB97M-V": 2.63, "PBE0-D3(BJ)": 2.65, "r²SCAN-D4": 2.66, "B2GP-PLYP-D3(BJ)": 2.76}, {"member": "e⁻ + Ta(NEtMe)2 → Ta(NEtMe)⁻ + NEtMe", "ωB97M-V": 3.75, "PBE0-D3(BJ)": 3.62, "r²SCAN-D4": 3.63, "B2GP-PLYP-D3(BJ)": 4.03}, {"member": "e⁻ + Zn(NEtMe)2 → Zn(NEtMe)⁻ + NEtMe", "ωB97M-V": 1.67, "PBE0-D3(BJ)": 1.6, "r²SCAN-D4": 1.52, "B2GP-PLYP-D3(BJ)": 1.76}, {"member": "e⁻ + In(NEtMe)2 → In(NEtMe)⁻ + NEtMe", "ωB97M-V": 0.53, "PBE0-D3(BJ)": 0.41, "r²SCAN-D4": 0.42, "B2GP-PLYP-D3(BJ)": 0.54}, {"member": "e⁻ + Sn(NEtMe)2 → Sn(NEtMe)⁻ + NEtMe", "ωB97M-V": 1.89, "PBE0-D3(BJ)": 1.69, "r²SCAN-D4": 1.57, "B2GP-PLYP-D3(BJ)": 2.0}, {"member": "e⁻ + S(NEtMe)2 → S(NEtMe)⁻ + NEtMe", "ωB97M-V": 0.81, "PBE0-D3(BJ)": 0.83, "r²SCAN-D4": 0.62, "B2GP-PLYP-D3(BJ)": 0.81, "CCSD(T)": 0.79}, {"member": "e⁻ + Se(NEtMe)2 → Se(NEtMe)⁻ + NEtMe", "ωB97M-V": 0.3, "PBE0-D3(BJ)": 0.31, "r²SCAN-D4": 0.12, "B2GP-PLYP-D3(BJ)": 0.34, "CCSD(T)": 0.33}, {"member": "e⁻ + Te(NEtMe)2 → Te(NEtMe)⁻ + NEtMe", "ωB97M-V": 0.06, "PBE0-D3(BJ)": 0.06, "r²SCAN-D4": -0.11, "B2GP-PLYP-D3(BJ)": 0.15, "CCSD(T)": 0.13}], "agreement": {"margin": 0.05, "all methods": {"on_each_member's_sign": {"agree": 10, "disagree": 1}, "on_each_pair's_order": {"agree": 53, "disagree": 1, "too_close_to_tell": 1}}, "PBE0-D3(BJ) against ωB97M-V": {"on_each_member's_sign": {"agree": 11, "disagree": 0}, "on_each_pair's_order": {"agree": 54, "disagree": 0, "too_close_to_tell": 1}, "mean_difference": -0.0436, "mean_absolute_difference_as_percent_of_the_mean_size": 4.7, "mean_absolute_difference_in_changes_between_members_as_percent_of_their_mean_size": 8.2}, "r²SCAN-D4 against ωB97M-V": {"on_each_member's_sign": {"agree": 10, "disagree": 1}, "on_each_pair's_order": {"agree": 53, "disagree": 0, "too_close_to_tell": 2}, "mean_difference": -0.106, "mean_absolute_difference_as_percent_of_the_mean_size": 9.3, "mean_absolute_difference_in_changes_between_members_as_percent_of_their_mean_size": 10.6}, "B2GP-PLYP-D3(BJ) against ωB97M-V": {"on_each_member's_sign": {"agree": 11, "disagree": 0}, "on_each_pair's_order": {"agree": 54, "disagree": 0, "too_close_to_tell": 1}, "mean_difference": 0.117, "mean_absolute_difference_as_percent_of_the_mean_size": 6.6, "mean_absolute_difference_in_changes_between_members_as_percent_of_their_mean_size": 7.4}, "CCSD(T) against ωB97M-V": {"on_each_member's_sign": {"agree": 3, "disagree": 0}, "on_each_pair's_order": {"agree": 3, "disagree": 0}, "mean_difference": 0.0267, "mean_absolute_difference_as_percent_of_the_mean_size": 10.3, "mean_absolute_difference_in_changes_between_members_as_percent_of_their_mean_size": 12.0}}}]}